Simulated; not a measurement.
{"formula": "Cs", "space_group": "Im-3m", "property": "surface energy and work function", "of": {"face": "(1 0 0)", "termination": "Cs, with Cs at 3.14 Å beneath it as cut"}, "method": {"name": "r²SCAN on a slab", "program": "dft", "known_error": "In our r²SCAN tests, work functions were 0.2 eV too low on average and up to 0.7 (37 faces of 16 crystals), and five elements' mean surface energies within 21% of measurement; compounds' are untested."}, "notes": ["The surface stress is rough: in our test on one face of a metal, it went from 0.8 to 1.9 N/m with the mesh and the thickness.", "The cut breaks 10.2 Cs–Cs (5.43 Å) bonds per nm², for the two new faces together.", "The slab is bare and stoichiometric. A learned potential (PET-OMat) chose its cut and starting positions, from which r²SCAN relaxed it. A reconstruction may have been missed, and no other thickness was tried."], "caution": "Some of these results are doubtful; see the notes after them.", "structure": {"cell": {"a": 6.276}, "sites": [["Cs", "2a", 0, 0, 0]], "relaxed_in": "r²SCAN", "starting_structure": "a measured one from the Crystallography Open Database", "slab": {"atoms": 5, "thickness_A": 15.7, "surface_cell": {"a": 6.28, "b": 6.28, "gamma": 90.0}}}, "values": {"surface_energy_J_per_m2": 0.076, "work_function_eV": 1.89, "tensile_surface_stress_averaged_over_directions_N_per_m": 0.1, "outer_atoms_move_out_from_slab_middle_A": {"Cs": -0.13}}, "measured": ["The measured work function is 1.92 eV, at 300 K, by Fowler's photoelectric method, on a polycrystal (Alchagirov et al., 2006).", "A measured value depends on the face, and on how clean and flat the surface was.", "Measured on Cs (Im-3m): work function 2.1 eV (approximate).", "Measured on Cs (Im-3m): work function 2 eV (approximate value, photoelectric)."], "ground_state": {"method": "r²SCAN", "program": "dft", "energy_above_hull_meV_per_atom": 0, "magnetic_order": "none"}, "notes_on_the_results": {"notes": ["The surface energy is so low that long-range dispersion forces, which r²SCAN lacks, may add much to it.", "The atoms of so soft a crystal can stay where the learned potential left them, with forces under the limit, so the outer atoms' moves are unsure.", "Another cut of this face gives 0.089 J/m².", "The remaining notes are on the crystal's structure and ground state.", "Its volume ends 11% larger than in the measured structure from which it began, which is beyond the usual error."]}, "run_times": {"this_property": ["The learned potential PET-OMat, first guess at the structure, which DFT may not use (1 atom): 8 s on 4 vCPUs (AMD EPYC).", "The learned potential PET-OMat, screening and relaxations of candidate slabs, 3 runs (at most 112 atoms): from 20 s (1 face) to 31 s (7 faces) on 16 vCPUs (AMD EPYC), summing to 75 s.", "r²SCAN relaxation in a fixed cell, 2 runs (cell with vacuum, 2 steps): 28 s (4 atoms, 49 k-points) and 30 s (5 atoms, 36 k-points) on 4 vCPUs (Intel Xeon).", "r²SCAN relaxation in a fixed cell, 4 runs (cell with vacuum): from 16 s (6 atoms, 35 k-points, 2 steps) to 34 s (10 atoms, 18 k-points, 5 steps) on 16 vCPUs, summing to 96 s.", "r²SCAN single point, 7 runs: from 16 s (1 atom, 1,701 k-points) to 73 s (1 atom, 1,820 k-points) on 4 vCPUs, summing to 4.5 min.", "r²SCAN single point, 5 runs: from 7 s (6 atoms, 70 k-points, cell with vacuum) to 17 s (12 atoms, 40 k-points, cell with vacuum) on 16 vCPUs (AMD EPYC), summing to 65 s.", "Together these used 85 vCPU-minutes.", "These runs were for 6 cuts of its faces together."]}}